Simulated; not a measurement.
{"formula": "Sr3Fe2O5", "space_group": "Immm", "property": "surface energy and band edges", "of": {"face": "(1 0 1)", "termination": "half a plane of O, with FeO at 0.33 Å, O at 0.66 Å and Sr at 1.08 Å beneath it as cut"}, "method": {"name": "r²SCAN+U (U = 2.5 eV on Fe) on a slab, with HSE06 for the band edges that are marked so", "program": "dft", "known_error": "Magnets with a gap are untested, and on ten faces of other crystals ionisation energies were on average 0.8 eV too low in r²SCAN and 0.4 eV off in HSE06, and up to 1.7 and 1.1 too low. No slab in those tests had a U."}, "notes": ["The slab was started in the crystal's magnetic order, and no other was tried at the face.", "The band edges are the crystal's own, and leave out the face's states in the gap.", "The moments are sizes, for each element's outermost atoms, however deep those lie. Each is within a sphere whose radius is about 0.4 of its atom's shortest bond, so a change in that bond at the face changes the value by that alone.", "The cut leaves half of one plane on each side, and a face that ends in a whole plane can have very different values.", "The cut breaks 23.7 Sr–O (2.61 to 2.66 Å) and 2.4 Fe–O (2.02 Å) bonds per nm², for the two new faces together.", "In the slab's middle, the orbitals that have a U started from the crystal's own filling. Near its faces they went on from a thinner slab's, which had started from that too. The free atoms were slightly shaken. The outer ions' other fillings weren't searched, and one may lie lower.", "The slab is bare and stoichiometric. A learned potential (PET-OMat) chose its cut and starting positions, from which r²SCAN+U relaxed it, with its middle held. A reconstruction may have been missed.", "The remaining notes are on the crystal's structure and ground state.", "In our tests on oxides, the gap in r²SCAN with a U missed measured ones by 0.5 eV on average, and was about as often too wide as too narrow.", "r²SCAN+U can choose the wrong magnetic order, or give one to a crystal that really has none."], "caution": "Some of these results are doubtful; see the notes after them.", "values": {"surface_energy_J_per_m2": 1.23, "ionisation_energy_eV": 4.19, "electron_affinity_eV": 2.75, "ionisation_energy_hse06_eV": 4.79, "electron_affinity_hse06_eV": 2.56, "gap_at_face_eV": 1.08, "filled_surface_states_above_valence_top_eV": 0.37, "tensile_surface_stress_averaged_over_directions_N_per_m": -0.1, "outer_atoms_move_out_from_slab_middle_A": {"O": -0.44}, "moment_within_spheres_of_topmost_atoms_μB": {"Fe": 3.27}, "their_moment_within_spheres_in_the_crystal_μB": {"Fe": 3.37}}, "structure": {"cell": {"a": 3.502, "b": 3.971, "c": 20.945}, "sites": [["Sr", "2a", 0, 0, 0], ["Sr", "4i", 0, 0, 0.1878], ["Fe", "4i", 0, 0, 0.4036], ["O", "2c", 0.5, 0.5, 0], ["O", "4i", 0, 0, 0.3073], ["O", "4j", 0.5, 0, 0.0955]], "relaxed_in": "r²SCAN+U (U = 2.5 eV on Fe)", "starting_structure": "a calculated one from the Materials Project", "slab": {"atoms": 100, "thickness_A": 17.3, "surface_cell": {"a": 7.94, "b": 10.8, "gamma": 100.6}}}, "ground_state": {"method": "r²SCAN+U", "program": "dft", "energy_above_hull_meV_per_atom": 15, "magnetic_order": "antiferromagnetic"}, "notes_on_the_results": {"notes": ["Those differ slightly, which adds to the error of any difference between the runs, and can by itself fail a check.", "In HSE06 the crystal and the slab may have their open shells in different states, so its band edges are less sure.", "Another cut of this face gives 1.19 J/m².", "The remaining notes are on the crystal's structure and ground state.", "The lowest calculated mixture of competing phases rests on the fitted energy of Fe, with which that metal's compounds are usually off by 0.1 eV for each of its atoms, and seldom by over 0.3. Alloys and other metal-rich compounds of Fe are left out in r²SCAN+U, and one of them might lower the mixture."]}, "run_times": {"this_property": ["The learned potential PET-OMat, first guess at the structure, which DFT may not use (20 atoms): 10 s on 4 vCPUs (Intel Xeon).", "The learned potential PET-OMat, screening and relaxations of candidate slabs, 4 runs: from 50 s (at most 96 atoms, 1 face) to 6.8 min (at most 200 atoms, 4 faces) on 16 vCPUs, summing to 11 min.", "r²SCAN+U relaxation in a fixed cell, 13 runs (spin-polarised): from 29 s (20 atoms, 42 k-points, 5 steps) to 6.7 min (100 atoms, 6 k-points, cell with vacuum, 6 steps) on 16 vCPUs (AMD EPYC), summing to 33 min.", "r²SCAN+U single point, 16 runs (spin-polarised): from 12 s (20 atoms, 48 k-points) to 4.8 min (100 atoms, 12 k-points, cell with vacuum) on 16 vCPUs (AMD EPYC), summing to 21 min.", "r²SCAN+U single point, 3 runs (20 atoms, spin-polarised): from 26 s (9 k-points, cell with vacuum) to 27 s (42 k-points) on 4 vCPUs (AMD EPYC), summing to 79 s.", "r²SCAN+U single point with band energies, 5 runs (spin-polarised, cell with vacuum): from 3.3 min (40 atoms, 16 k-points, bands at 38 k-points) to 7.3 min (100 atoms, 12 k-points, bands at 17 k-points) on 16 vCPUs (AMD EPYC), summing to 30 min.", "r²SCAN+U single point with band energies (20 atoms, 32 k-points, bands at 1 k-point, spin-polarised): 25 s on 4 vCPUs (AMD EPYC).", "HSE06 single point with band energies (20 atoms, 32 k-points, bands at 4 k-points, spin-polarised): 36 s on 16 vCPUs (AMD EPYC 9R45).", "HSE06 single point (20 atoms, 9 k-points, spin-polarised, cell with vacuum): 13 min on 16 vCPUs (AMD EPYC).", "HSE06 single point, 2 runs (60 atoms, spin-polarised, cell with vacuum): 91 min (4 k-points) and 95 min (6 k-points) on 32 vCPUs (AMD EPYC).", "HSE06 single point, unfinished, 2 runs (60 atoms, 4 k-points, spin-polarised, cell with vacuum): 6.7 to 10 h each on 16 vCPUs (AMD EPYC).", "r²SCAN+U relaxation in a fixed cell, with its SCF unconverged (60 atoms, 6 k-points, spin-polarised, cell with vacuum): 16 min on 16 vCPUs (AMD EPYC).", "r²SCAN+U relaxation in a fixed cell (60 atoms, 6 k-points, spin-polarised, cell with vacuum, 20 steps): 1.7 h on 32 vCPUs (AMD EPYC).", "HSE06 single point, with its SCF unconverged (60 atoms, 4 k-points, spin-polarised, cell with vacuum): 18 min on 16 vCPUs (AMD EPYC).", "Together these used 458 vCPU-hours.", "These runs were for 5 cuts of its faces together."]}}